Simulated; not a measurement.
{"formula": "Tl2NbSCl5", "space_group": "I4mm", "property": "orbital make-up of the electronic states", "method": {"name": "r²SCAN+rVV10, with Löwdin's projections of the states", "program": "our DFT code", "known_error": "In our tests on 61 crystals, our DFT code and VASP agreed within 0.05 eV on a centre and 1 point on a share nine times in ten, but another choice of orbitals often changes a share by 10 to 60% of itself, and typically moves a centre by 0.1 eV, or by 0.3 for an early metal's d and 0.7 for a metal's p."}, "notes": ["Our DFT code projects the states on free atoms' orbitals, made orthogonal by Löwdin's method, and our own script averages over energy, so counts and shares are approximate.", "A shell's centre is the mean energy of the middle 80% of its filled states, over all its element's atoms, and its marks are the means around their 10% and 90% points. Its count includes its share of the bonds, so a formally empty shell has one too.", "Energies are from the valence-band top, and states are counted down to −17 eV. A shell may have gaps between its marks, so its centre is a mean and needn't be a level. Weight in a distant band can pull a mark far out, and the centre too.", "The shares of the highest filled and the lowest empty state are means over any states that are degenerate with them. Those within 0.3 eV can differ, since a flatter band nearby can outweigh that state.", "The rest of the states lies in shells that aren't named, such as most elements' outer s, or in no orbital, as between the atoms. Most metals' empty p shells aren't projected on, so their neighbours' counts and shares take in part of that weight.", "These states are calculated without spin–orbit coupling, which would split Tl 6p.", "The remaining notes are on the crystal's structure and ground state.", "The gap of a halide in r²SCAN+rVV10 is typically 25 to 35% too narrow, by our tests."], "values": {"filled_shells": {"Tl 6s": {"electrons_per_atom": 2.0, "centre_eV": -3.15, "lower_mark_eV": -4.6, "upper_mark_eV": -0.7}, "Tl 6p": {"electrons_per_atom": 0.7, "centre_eV": null, "lower_mark_eV": null, "upper_mark_eV": -1.0}, "Nb 4d": {"electrons_per_atom": 3.6, "centre_eV": null, "lower_mark_eV": null, "upper_mark_eV": -1.1}, "S 3p": {"electrons_per_atom": 4.3, "centre_eV": -1.26, "lower_mark_eV": -3.5, "upper_mark_eV": -0.3}, "Cl 3p": {"electrons_per_atom": 5.4, "centre_eV": -2.16, "lower_mark_eV": -4.0, "upper_mark_eV": -0.7}}, "shares_within_0.3_eV_of_the_valence_band_top_percent": {"Cl 3p": 43, "S 3p": 37, "Tl 6s": 11, "Nb 4d": 7, "Tl 6p": 1, "the rest": 1}, "shares_within_0.3_eV_of_the_conduction_band_bottom_percent": {"Nb 4d": 73, "Cl 3p": 19, "Tl 6p": 5, "the rest": 3}, "shares_of_the_highest_filled_state_percent": {"Cl 3p": 35, "S 3p": 30, "Tl 6s": 28, "Nb 4d": 5, "the rest": 1}, "shares_of_the_lowest_empty_state_percent": {"Nb 4d": 78, "Cl 3p": 12, "Tl 6p": 8, "the rest": 2}}, "structure": {"cell": {"a": 6.788, "c": 10.201}, "sites": [["Tl", "4b", 0, 0.5, 0], ["Nb", "2a", 0, 0, 0.2327], ["S", "2a", 0, 0, 0.0169], ["Cl", "2a", 0, 0, 0.4907], ["Cl", "8c", 0.248, 0.248, 0.2594]], "relaxed_in": "r²SCAN+rVV10", "starting_structure": "a calculated one from the Alexandria database"}, "ground_state": {"method": "r²SCAN+rVV10", "program": "our DFT code", "energy_above_hull_meV_per_atom": 0, "magnetic_order": "none"}, "notes_on_the_results": {"notes": ["Part of Tl 6p lies far down, among the s bands, which pull its lower mark down to −14.6 eV, and can pull its centre too, which comes out at −5.09 eV, so neither is given as a value.", "Part of Nb 4d lies far down, among the s bands, which pull its lower mark down to −10.4 eV, and can pull its centre too, which comes out at −3.47 eV, so neither is given as a value."]}, "run_times": {"this_property": ["Our DFT code, r²SCAN+rVV10 single point with density of states (9 atoms, 5×5×5 k-mesh, 11×11×11 k-mesh for the density of states): 16 s on 16 vCPUs (Intel Xeon)."]}}